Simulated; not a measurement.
{"material": "amorphous Hf₀.₈Be₀.₂O₁.₁N₀.₄₇ on Si", "family": "amorphous insulators on silicon, germanium and other cubic channels", "design": {"channel": "Si", "host": "Hf", "guest": "Be", "share": 0.2, "nitrogen": 0.3}, "what": "one periodic stack of amorphous Hf₀.₈Be₀.₂O₁.₁N₀.₄₇ and Si(001), with two interfaces", "formula": "Be9Hf37N26O60Si88", "method": "A stack is periodic, with two abrupt interfaces on Si(001), and has no native oxide, interlayer, hydrogen or fixed charge. The insulator has just enough extra anions to take the electrons of the faces' cut bonds. The insulator was melted and quenched between the faces by the learned potential PET-MAD, with every mass set to 25 u, under restraints that keep the channel whole, its back bonds free of anions, the anions apart and the film unpolarised. Then r²SCAN relaxed it for up to about eight steps at one k-point, with the channel's inner planes held, and lined up the two sides by the potentials at their atoms. The insulator's edges are medians over 6 cells of the glass alone, which PET-MAD quenched and r²SCAN relaxed. They are from PBE0 with 1/ε∞ of exact exchange, in one snapshot of PET-MAD's zero-point and 300 K vibrations. The channel's edges are HSE06's at r²SCAN's lattice, with the valence edge raised as spin–orbit coupling raises r²SCAN's. The code is our DFT code, but for the channel's lattice and spin–orbit shift and the glass's ε∞, which are VASP's.", "check_against_measurements": {"summary": "This method failed its check, against internal photoemission from one group on 12 channels and photoemission from seven groups on silicon. Between channels, a change in the insulator's conduction edge over the channel's valence edge was 0.68 eV off (root mean square), where 0.5 was allowed and predicting no change gives 0.70. A change of insulator was 0.69 eV off for electrons, against 0.64, and 0.87 for holes, against 0.92. Without silica, both were about twice as far off as predicting no change. Against internal photoemission, the conduction edges of insulators other than silica lay 0.5 eV too low on silicon, on average, and 0.5 eV too high on germanium. Barriers for holes were 0.7 eV too high on average, and Al₂O₃'s and HfO₂'s on silicon 0.9 to 2.3 eV too high. Nine of the alloy channels weren't compared, SiGe among them. The channel's gap, which the barrier for electrons subtracts, is unchecked, as are the density, the permittivity and the bonds.", "properties": {}}, "caveats": ["The potential feels no long-range field, and it sets where the ions near the interface end up, and so the interface's dipole. Melting eight pairs again in r²SCAN moved their mean barriers by up to 0.7 eV, and the standard errors leave that out.", "A stack has a gap if r²SCAN gives it over 0.3 eV at its one k-point. The others are averaged in, and the mean is unsound if they are the majority.", "By our own rule, a cell is partly crystallised if its cations' strongest Bragg peak is over half a perfect crystal's. Glassy ones have 0.15 to 0.4 of it, and some lie between.", "The hybrid's gaps of these glasses can miss those of real films by about 2 eV either way. Silica's is 9.9 eV against a measured 8.9 (Afanas'ev and Stesmans, 2000)."], "against_photoemission": "This very pair wasn't compared. In the check's HfO₂ on Si, the insulator's conduction edge over the channel's valence edge is 0.65 eV below the median of 3 series of measurements (whose values span 0.1 eV), and the barrier for holes is 1.12 eV above the median of 6 series of measurements (whose values span 0.6 eV). In the check's Hf₀.₉Si₀.₁O₂ on Si, the insulator's conduction edge over the channel's valence edge is 0.25 eV below one group's measured value, and the barrier for holes is 0.63 eV above one group's measured value. Nitrogen moves the valence edge, and this design may miss by another amount.", "this_stack": {"electron_barrier_ev": 1.162, "hole_barrier_ev": 2.014, "r2scan_gap_at_one_k_point_ev": 0.575}, "mean_of_all_stacks": {"electron_barrier_ev": 1.17, "hole_barrier_ev": 2.009, "percent_with_a_gap": 80.0}, "partly_crystallised": false, "strongest_bragg_peak_of_the_cations": 0.386, "mean_atom_of_the_channel_faces": {"bonds_to_insulator_anions": 1.938, "bonds_to_insulator_cations": 0.0, "bonds_along_the_face": 0.0, "share_with_under_four_bonds": 0.062}, "largest_force_left_ev_angstrom": 0.084, "quench_ps": 13.8, "structure_from_learned_potential": {"lattice_angstrom": [[10.88, 0.0, 0.0], [0.0, 10.88, 0.0], [0.0, 0.0, 29.777]], "sites_fractional": [["Si", 0.9738, 0.9889, 0.4621], ["Si", 0.2633, 0.264, 0.4576], ["Si", 0.9756, 0.477, 0.4564], ["Si", 0.2527, 0.7629, 0.4596], ["Si", 0.47, 0.9714, 0.4551], ["Si", 0.7647, 0.2767, 0.4561], ["Si", 0.4762, 0.4693, 0.4569], ["Si", 0.7727, 0.7755, 0.4593], ["Si", 0.1219, 0.3721, 0.4121], ["Si", 0.3677, 0.1203, 0.4117], ["Si", 0.1164, 0.8782, 0.4144], ["Si", 0.369, 0.6211, 0.4146], ["Si", 0.6222, 0.3762, 0.4096], ["Si", 0.8701, 0.1264, 0.4131], ["Si", 0.6229, 0.8706, 0.4125], ["Si", 0.8752, 0.6289, 0.4131], ["Si", 0.998, 0.2465, 0.3662], ["Si", 0.2437, 0.9968, 0.3661], ["Si", 0.0006, 0.75, 0.3664], ["Si", 0.247, 0.4995, 0.3665], ["Si", 0.4981, 0.2459, 0.3659], ["Si", 0.7464, 0.0004, 0.3666], ["Si", 0.4971, 0.7447, 0.367], ["Si", 0.7494, 0.5035, 0.366], ["Si", 0.125, 0.125, 0.3197], ["Si", 0.375, 0.375, 0.3197], ["Si", 0.125, 0.625, 0.3197], ["Si", 0.375, 0.875, 0.3197], ["Si", 0.625, 0.125, 0.3197], ["Si", 0.875, 0.375, 0.3197], ["Si", 0.625, 0.625, 0.3197], ["Si", 0.875, 0.875, 0.3197], ["Si", 0.0, 0.0, 0.274], ["Si", 0.25, 0.25, 0.274], ["Si", 0.0, 0.5, 0.274], ["Si", 0.25, 0.75, 0.274], ["Si", 0.5, 0.0, 0.274], ["Si", 0.75, 0.25, 0.274], ["Si", 0.5, 0.5, 0.274], ["Si", 0.75, 0.75, 0.274], ["Si", 0.125, 0.375, 0.2284], ["Si", 0.375, 0.125, 0.2284], ["Si", 0.125, 0.875, 0.2284], ["Si", 0.375, 0.625, 0.2284], ["Si", 0.625, 0.375, 0.2284], ["Si", 0.875, 0.125, 0.2284], ["Si", 0.625, 0.875, 0.2284], ["Si", 0.875, 0.625, 0.2284], ["Si", 0.0, 0.25, 0.1827], ["Si", 0.25, 0.0, 0.1827], ["Si", 0.0, 0.75, 0.1827], ["Si", 0.25, 0.5, 0.1827], ["Si", 0.5, 0.25, 0.1827], ["Si", 0.75, 0.0, 0.1827], ["Si", 0.5, 0.75, 0.1827], ["Si", 0.75, 0.5, 0.1827], ["Si", 0.125, 0.125, 0.137], ["Si", 0.375, 0.375, 0.137], ["Si", 0.125, 0.625, 0.137], ["Si", 0.375, 0.875, 0.137], ["Si", 0.625, 0.125, 0.137], ["Si", 0.875, 0.375, 0.137], ["Si", 0.625, 0.625, 0.137], ["Si", 0.875, 0.875, 0.137], ["Si", 0.0076, 0.9958, 0.0894], ["Si", 0.2619, 0.2396, 0.0886], ["Si", 0.9965, 0.5008, 0.0884], ["Si", 0.2462, 0.7544, 0.095], ["Si", 0.5081, 0.9974, 0.0886], ["Si", 0.7506, 0.2534, 0.0932], ["Si", 0.5018, 0.496, 0.0936], ["Si", 0.7596, 0.7493, 0.0883], ["Si", 0.1406, 0.3782, 0.0473], ["Si", 0.3903, 0.1155, 0.0374], ["Si", 0.1434, 0.8741, 0.0426], ["Si", 0.3802, 0.6354, 0.0554], ["Si", 0.6286, 0.3774, 0.0469], ["Si", 0.8813, 0.1327, 0.0489], ["Si", 0.6438, 0.8794, 0.0418], ["Si", 0.8823, 0.6302, 0.0361], ["Si", 0.9971, 0.2711, 0.0072], ["Si", 0.2948, 0.9555, 0.991], ["Si", 0.0574, 0.7239, 0.9943], ["Si", 0.2622, 0.5182, 0.0077], ["Si", 0.5437, 0.2316, 0.995], ["Si", 0.7684, 0.025, 0.996], ["Si", 0.4999, 0.7489, 0.0061], ["Si", 0.7031, 0.54, 0.0009], ["O", 0.8, 0.3102, 0.6556], ["Hf", 0.0792, 0.1524, 0.5615], ["Hf", 0.5934, 0.1389, 0.545], ["O", 0.5206, 0.5109, 0.5987], ["Hf", 0.6368, 0.3625, 0.6148], ["Hf", 0.1978, 0.6639, 0.904], ["O", 0.4802, 0.9699, 0.6986], ["N", 0.4884, 0.9967, 0.6027], ["O", 0.4148, 0.0718, 0.78], ["Be", 0.3103, 0.0457, 0.9054], ["Hf", 0.0342, 0.968, 0.9257], ["O", 0.304, 0.5037, 0.6563], ["O", 0.4733, 0.8105, 0.792], ["O", 0.6895, 0.2199, 0.499], ["N", 0.75, 0.38, 0.7903], ["N", 0.8206, 0.5572, 0.679], ["O", 0.7332, 0.7471, 0.841], ["O", 0.2485, 0.9321, 0.5889], ["N", 0.524, 0.2928, 0.9425], ["Hf", 0.9193, 0.7677, 0.8269], ["Hf", 0.0927, 0.386, 0.7417], ["O", 0.2761, 0.3408, 0.7268], ["Hf", 0.3796, 0.6197, 0.6087], ["Hf", 0.106, 0.6327, 0.558], ["N", 0.4044, 0.8442, 0.9745], ["O", 0.1475, 0.4938, 0.8924], ["N", 0.7491, 0.4955, 0.5769], ["O", 0.8426, 0.136, 0.7943], ["Hf", 0.0396, 0.4991, 0.8399], ["N", 0.9915, 0.52, 0.5994], ["Hf", 0.7246, 0.5474, 0.8213], ["N", 0.0643, 0.5405, 0.6992], ["O", 0.3832, 0.6097, 0.9101], ["O", 0.2754, 0.5153, 0.5622], ["Hf", 0.3658, 0.4205, 0.7799], ["O", 0.9045, 0.0324, 0.7083], ["Hf", 0.6121, 0.8673, 0.644], ["O", 0.9425, 0.9109, 0.8673], ["O", 0.9077, 0.3545, 0.7298], ["O", 0.7169, 0.4632, 0.9526], ["Hf", 0.86, 0.1399, 0.6309], ["O", 0.0929, 0.3004, 0.6747], ["O", 0.7064, 0.1774, 0.5955], ["Hf", 0.6229, 0.6184, 0.5488], ["Be", 0.8102, 0.0921, 0.7428], ["O", 0.1647, 0.6151, 0.9801], ["O", 0.5863, 0.5368, 0.8697], ["Hf", 0.347, 0.9278, 0.6547], ["O", 0.3023, 0.7702, 0.8598], ["O", 0.5382, 0.5207, 0.5027], ["N", 0.214, 0.007, 0.9454], ["O", 0.0284, 0.5237, 0.5071], ["O", 0.5588, 0.8137, 0.8981], ["O", 0.3837, 0.1701, 0.6615], ["N", 0.6188, 0.5752, 0.7567], ["Hf", 0.507, 0.4883, 0.9363], ["Hf", 0.3989, 0.9011, 0.5489], ["O", 0.694, 0.9937, 0.869], ["O", 0.1979, 0.6964, 0.6173], ["Hf", 0.9299, 0.6643, 0.722], ["O", 0.515, 0.1973, 0.8457], ["O", 0.1094, 0.73, 0.743], ["O", 0.2838, 0.0911, 0.8576], ["Be", 0.3829, 0.9311, 0.7849], ["N", 0.0864, 0.6892, 0.8429], ["Hf", 0.8551, 0.6606, 0.615], ["O", 0.3419, 0.6428, 0.7355], ["N", 0.9435, 0.2639, 0.5806], ["O", 0.9253, 0.7979, 0.6687], ["Be", 0.8519, 0.9236, 0.6802], ["Hf", 0.4739, 0.6922, 0.857], ["O", 0.8697, 0.8837, 0.4744], ["O", 0.579, 0.3719, 0.6774], ["O", 0.2017, 0.7268, 0.509], ["Hf", 0.2118, 0.6655, 0.6883], ["O", 0.249, 0.8846, 0.7776], ["Hf", 0.8524, 0.0829, 0.8585], ["N", 0.1782, 0.8865, 0.6809], ["Be", 0.6714, 0.8544, 0.8701], ["Be", 0.385, 0.1565, 0.8258], ["O", 0.6533, 0.1201, 0.9778], ["Hf", 0.9529, 0.4209, 0.6557], ["Hf", 0.3338, 0.348, 0.5456], ["O", 0.9319, 0.8495, 0.7681], ["O", 0.2211, 0.2628, 0.594], ["Hf", 0.8997, 0.4178, 0.5478], ["N", 0.869, 0.3769, 0.4783], ["O", 0.7617, 0.9761, 0.6437], ["O", 0.0261, 0.0528, 0.5072], ["O", 0.0599, 0.7753, 0.9408], ["N", 0.0255, 0.328, 0.8064], ["N", 0.5781, 0.6245, 0.9818], ["N", 0.5067, 0.0102, 0.5085], ["Hf", 0.1382, 0.1814, 0.8278], ["O", 0.1767, 0.5095, 0.7844], ["O", 0.3601, 0.8682, 0.4748], ["Hf", 0.8307, 0.375, 0.9126], ["O", 0.4516, 0.025, 0.9152], ["O", 0.6661, 0.801, 0.7023], ["O", 0.7181, 0.7142, 0.5045], ["O", 0.2971, 0.2868, 0.8166], ["N", 0.6691, 0.1387, 0.738], ["O", 0.6857, 0.7398, 0.603], ["Hf", 0.4927, 0.1444, 0.724], ["Hf", 0.0911, 0.9304, 0.7418], ["N", 0.0137, 0.0434, 0.6112], ["N", 0.4815, 0.26, 0.5798], ["Hf", 0.0778, 0.8735, 0.6179], ["O", 0.5087, 0.3091, 0.7652], ["N", 0.8799, 0.9993, 0.9578], ["O", 0.2135, 0.2282, 0.5099], ["N", 0.7539, 0.2323, 0.879], ["N", 0.9787, 0.7598, 0.5772], ["O", 0.3791, 0.574, 0.8169], ["O", 0.356, 0.4514, 0.9745], ["O", 0.4605, 0.7323, 0.5588], ["Hf", 0.2389, 0.7004, 0.7968], ["Be", 0.4478, 0.1421, 0.6152], ["O", 0.8901, 0.606, 0.7852], ["Hf", 0.5228, 0.7207, 0.7338], ["Hf", 0.5874, 0.1492, 0.9038], ["Hf", 0.2665, 0.3228, 0.6574], ["O", 0.9534, 0.3228, 0.9596], ["O", 0.1106, 0.0898, 0.7731], ["Hf", 0.6566, 0.2271, 0.8008], ["Hf", 0.7101, 0.4347, 0.7205], ["Be", 0.8888, 0.3148, 0.7815], ["N", 0.8687, 0.5057, 0.8684], ["Be", 0.4735, 0.8909, 0.9291], ["N", 0.4286, 0.7572, 0.6576], ["N", 0.3757, 0.3614, 0.4774], ["O", 0.0281, 0.1247, 0.8802]]}, "structure_after_r2scan": {"lattice_angstrom": [[10.88, 0.0, 0.0], [0.0, 10.88, 0.0], [0.0, 0.0, 29.777]], "sites_fractional": [["Si", 0.9709, 0.9903, 0.4624], ["Si", 0.2596, 0.2627, 0.4569], ["Si", 0.9747, 0.4779, 0.4547], ["Si", 0.2535, 0.7654, 0.4591], ["Si", 0.4729, 0.9748, 0.4546], ["Si", 0.7623, 0.2763, 0.4553], ["Si", 0.4697, 0.469, 0.4544], ["Si", 0.7738, 0.7729, 0.4578], ["Si", 0.1204, 0.3716, 0.4114], ["Si", 0.3675, 0.1208, 0.4113], ["Si", 0.1142, 0.8793, 0.4152], ["Si", 0.3643, 0.6211, 0.4136], ["Si", 0.6203, 0.377, 0.4093], ["Si", 0.8686, 0.1263, 0.4132], ["Si", 0.6238, 0.8715, 0.4125], ["Si", 0.875, 0.6286, 0.4114], ["Si", 0.9967, 0.2456, 0.3658], ["Si", 0.2439, 0.9958, 0.366], ["Si", 0.001, 0.7508, 0.3658], ["Si", 0.2454, 0.4981, 0.3655], ["Si", 0.4975, 0.2463, 0.3654], ["Si", 0.7471, 1.0, 0.3662], ["Si", 0.4963, 0.7453, 0.367], ["Si", 0.7485, 0.5025, 0.3653], ["Si", 0.125, 0.125, 0.3197], ["Si", 0.375, 0.375, 0.3197], ["Si", 0.125, 0.625, 0.3197], ["Si", 0.375, 0.875, 0.3197], ["Si", 0.625, 0.125, 0.3197], ["Si", 0.875, 0.375, 0.3197], ["Si", 0.625, 0.625, 0.3197], ["Si", 0.875, 0.875, 0.3197], ["Si", 0.0, 0.0, 0.274], ["Si", 0.25, 0.25, 0.274], ["Si", 0.0, 0.5, 0.274], ["Si", 0.25, 0.75, 0.274], ["Si", 0.5, 0.0, 0.274], ["Si", 0.75, 0.25, 0.274], ["Si", 0.5, 0.5, 0.274], ["Si", 0.75, 0.75, 0.274], ["Si", 0.125, 0.375, 0.2284], ["Si", 0.375, 0.125, 0.2284], ["Si", 0.125, 0.875, 0.2284], ["Si", 0.375, 0.625, 0.2284], ["Si", 0.625, 0.375, 0.2284], ["Si", 0.875, 0.125, 0.2284], ["Si", 0.625, 0.875, 0.2284], ["Si", 0.875, 0.625, 0.2284], ["Si", 0.0, 0.25, 0.1827], ["Si", 0.25, 0.0, 0.1827], ["Si", 0.0, 0.75, 0.1827], ["Si", 0.25, 0.5, 0.1827], ["Si", 0.5, 0.25, 0.1827], ["Si", 0.75, 0.0, 0.1827], ["Si", 0.5, 0.75, 0.1827], ["Si", 0.75, 0.5, 0.1827], ["Si", 0.125, 0.125, 0.137], ["Si", 0.375, 0.375, 0.137], ["Si", 0.125, 0.625, 0.137], ["Si", 0.375, 0.875, 0.137], ["Si", 0.625, 0.125, 0.137], ["Si", 0.875, 0.375, 0.137], ["Si", 0.625, 0.625, 0.137], ["Si", 0.875, 0.875, 0.137], ["Si", 0.0058, 0.9965, 0.0898], ["Si", 0.2597, 0.2402, 0.0886], ["Si", 0.9947, 0.5012, 0.0883], ["Si", 0.2451, 0.7541, 0.095], ["Si", 0.5062, 0.9985, 0.0885], ["Si", 0.7494, 0.2554, 0.0932], ["Si", 0.5008, 0.4963, 0.0935], ["Si", 0.7575, 0.7506, 0.0881], ["Si", 0.1372, 0.3784, 0.0466], ["Si", 0.3858, 0.1159, 0.037], ["Si", 0.1383, 0.873, 0.0428], ["Si", 0.3773, 0.6342, 0.0553], ["Si", 0.6272, 0.3784, 0.0461], ["Si", 0.8756, 0.1296, 0.0492], ["Si", 0.6392, 0.8789, 0.0413], ["Si", 0.8787, 0.6295, 0.0352], ["Si", 0.9893, 0.2713, 0.0075], ["Si", 0.2878, 0.9547, 0.9917], ["Si", 0.0523, 0.7247, 0.9936], ["Si", 0.258, 0.5198, 0.0072], ["Si", 0.5397, 0.2329, 0.9952], ["Si", 0.7622, 0.0252, 0.996], ["Si", 0.4942, 0.7486, 0.0057], ["Si", 0.6985, 0.5403, 0.9992], ["O", 0.7885, 0.3067, 0.6563], ["Hf", 0.072, 0.1576, 0.563], ["Hf", 0.5891, 0.138, 0.5443], ["O", 0.5124, 0.5055, 0.5945], ["Hf", 0.6317, 0.3587, 0.6135], ["Hf", 0.1912, 0.6641, 0.903], ["O", 0.4194, 0.961, 0.717], ["N", 0.4784, 0.9925, 0.6034], ["O", 0.392, 0.0814, 0.7856], ["Be", 0.2985, 0.0484, 0.9071], ["Hf", 0.0253, 0.9694, 0.9247], ["O", 0.3012, 0.5028, 0.6551], ["O", 0.4654, 0.8109, 0.7899], ["O", 0.6862, 0.2174, 0.4981], ["N", 0.7372, 0.3818, 0.7865], ["N", 0.8177, 0.5576, 0.6752], ["O", 0.7297, 0.7502, 0.8418], ["O", 0.2385, 0.9413, 0.588], ["N", 0.5187, 0.294, 0.9428], ["Hf", 0.9143, 0.7714, 0.8248], ["Hf", 0.0858, 0.387, 0.7381], ["O", 0.2721, 0.3321, 0.7259], ["Hf", 0.3772, 0.6187, 0.607], ["Hf", 0.1036, 0.6347, 0.5566], ["N", 0.3967, 0.8434, 0.9746], ["O", 0.1377, 0.4956, 0.8909], ["N", 0.7411, 0.4792, 0.5733], ["O", 0.8069, 0.11, 0.793], ["Hf", 0.0313, 0.5013, 0.8379], ["N", 0.9865, 0.5247, 0.5964], ["Hf", 0.7192, 0.5496, 0.8195], ["N", 0.0589, 0.5411, 0.6953], ["O", 0.3764, 0.6083, 0.9077], ["O", 0.2726, 0.5184, 0.5599], ["Hf", 0.3491, 0.4203, 0.7815], ["O", 0.8508, 0.0358, 0.7008], ["Hf", 0.6013, 0.8555, 0.6296], ["O", 0.9383, 0.9129, 0.8651], ["O", 0.9012, 0.3655, 0.7268], ["O", 0.7112, 0.4654, 0.9503], ["Hf", 0.8453, 0.1261, 0.6346], ["O", 0.0895, 0.3014, 0.6725], ["O", 0.6986, 0.1763, 0.5957], ["Hf", 0.6231, 0.609, 0.5458], ["Be", 0.7714, 0.0827, 0.7411], ["O", 0.1608, 0.6171, 0.9795], ["O", 0.5807, 0.5393, 0.8668], ["Hf", 0.3432, 0.932, 0.6569], ["O", 0.2957, 0.7707, 0.8586], ["O", 0.5282, 0.5242, 0.5001], ["N", 0.2036, 0.005, 0.9465], ["O", 0.0276, 0.5308, 0.5043], ["O", 0.5493, 0.8116, 0.8987], ["O", 0.375, 0.1608, 0.6611], ["N", 0.6267, 0.5951, 0.7522], ["Hf", 0.5008, 0.489, 0.9352], ["Hf", 0.3785, 0.8941, 0.5449], ["O", 0.6862, 0.9907, 0.8757], ["O", 0.1993, 0.6979, 0.6152], ["Hf", 0.9249, 0.6631, 0.7202], ["O", 0.5026, 0.2025, 0.8471], ["O", 0.1044, 0.7258, 0.7417], ["O", 0.2652, 0.1001, 0.8613], ["Be", 0.3782, 0.9388, 0.773], ["N", 0.0806, 0.6906, 0.8412], ["Hf", 0.8601, 0.667, 0.6145], ["O", 0.3403, 0.6519, 0.7334], ["N", 0.9402, 0.2721, 0.5839], ["O", 0.9136, 0.7957, 0.6676], ["Be", 0.798, 0.9075, 0.6792], ["Hf", 0.4676, 0.695, 0.8554], ["O", 0.8693, 0.8817, 0.474], ["O", 0.5686, 0.3878, 0.6753], ["O", 0.219, 0.7461, 0.5127], ["Hf", 0.208, 0.6648, 0.6866], ["O", 0.2398, 0.8855, 0.7765], ["Hf", 0.8381, 0.0803, 0.8574], ["N", 0.1724, 0.8788, 0.6791], ["Be", 0.6665, 0.8514, 0.8733], ["Be", 0.3692, 0.1605, 0.8302], ["O", 0.6469, 0.1206, 0.9775], ["Hf", 0.9444, 0.4137, 0.6509], ["Hf", 0.3318, 0.3499, 0.5443], ["O", 0.9262, 0.8487, 0.7649], ["O", 0.2176, 0.267, 0.5931], ["Hf", 0.8977, 0.417, 0.5458], ["N", 0.8693, 0.3764, 0.4762], ["O", 0.7528, 0.9603, 0.6301], ["O", 0.0188, 0.0563, 0.5081], ["O", 0.0506, 0.7757, 0.9401], ["N", 0.0135, 0.3292, 0.803], ["N", 0.5726, 0.6242, 0.981], ["N", 0.4981, 0.0074, 0.5097], ["Hf", 0.1238, 0.1809, 0.8264], ["O", 0.1699, 0.5096, 0.7813], ["O", 0.364, 0.8693, 0.4703], ["Hf", 0.8219, 0.3707, 0.9113], ["O", 0.4401, 0.0247, 0.9148], ["O", 0.6637, 0.833, 0.6941], ["O", 0.7209, 0.7047, 0.502], ["O", 0.2803, 0.2913, 0.8187], ["N", 0.6341, 0.1358, 0.7377], ["O", 0.6904, 0.7261, 0.5967], ["Hf", 0.4588, 0.1531, 0.7285], ["Hf", 0.0893, 0.9239, 0.7407], ["N", 0.0063, 0.0492, 0.6126], ["N", 0.4743, 0.2561, 0.5792], ["Hf", 0.0732, 0.8802, 0.6171], ["O", 0.4939, 0.315, 0.767], ["N", 0.8711, 0.9999, 0.9564], ["O", 0.2092, 0.2306, 0.5093], ["N", 0.741, 0.2337, 0.8755], ["N", 0.9805, 0.765, 0.5754], ["O", 0.3735, 0.5759, 0.8149], ["O", 0.3498, 0.4544, 0.9729], ["O", 0.465, 0.7399, 0.5611], ["Hf", 0.2359, 0.7038, 0.7952], ["Be", 0.4399, 0.1378, 0.614], ["O", 0.8884, 0.6059, 0.7849], ["Hf", 0.5199, 0.736, 0.7303], ["Hf", 0.5773, 0.1486, 0.9041], ["Hf", 0.2641, 0.3223, 0.6562], ["O", 0.9419, 0.3196, 0.96], ["O", 0.0951, 0.087, 0.7714], ["Hf", 0.6428, 0.2287, 0.8003], ["Hf", 0.7034, 0.4438, 0.7166], ["Be", 0.8794, 0.3371, 0.7779], ["N", 0.8604, 0.4993, 0.8663], ["Be", 0.4642, 0.8913, 0.929], ["N", 0.4313, 0.7615, 0.6568], ["N", 0.3725, 0.3598, 0.4756], ["O", 0.012, 0.1299, 0.8786]]}, "definitions": "The barrier for holes is the channel's valence edge less the insulator's, and that for electrons is the insulator's conduction edge less the channel's. By our own rule, the glass's valence edge passes over one filled level for every 20 anions, which in oxides usually puts it 0.2 to 0.7 eV under the highest, and with nitrogen can put it further. Its conduction edge passes over up to as many empty levels that are spread over fewer than ten atoms.", "run_times": ["r²SCAN and HSE06 on the channel's crystal in our DFT code (8 atoms): 26 s on 16 vCPUs (Intel Xeon).", "melt, quench and vibrations of the glass with PET-MAD, 6 runs (108 atoms): 1,067 to 4,446 s each on 4 vCPUs (AMD EPYC, Intel Xeon).", "r²SCAN relaxation of the glass in our DFT code, 6 runs (108 atoms): 284 to 1,120 s each on 16 vCPUs (AMD EPYC, Intel Xeon).", "levels of the glass in our DFT code, once with HSE06 and twice with dielectric-dependent PBE0, 6 runs (108 atoms): 566 to 834 s each on 16 vCPUs (AMD EPYC, Intel Xeon).", "melt and quench of the insulator on the channel with PET-MAD, 10 runs (220 atoms): 476 to 1,952 s each on 16 vCPUs (AMD EPYC, Intel Xeon).", "r²SCAN relaxation of the stack in our DFT code, 10 runs (220 atoms): 134 to 892 s each on 16 vCPUs (AMD EPYC, Intel Xeon)."]}